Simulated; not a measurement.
{"formula": "Na2SnBr6", "space_group": "P-31m", "property": "spin–orbit splittings at the band edges", "method": {"name": "r²SCAN with spin–orbit coupling", "program": "dft", "known_error": "In our tests on 11 semiconductors with no atom heavier than tellurium, r²SCAN's split-off energies were typically 5% under the measured ones (in Carrier and Wei, arXiv:cond-mat/0403409), while its gaps are usually too narrow, and its spin splittings have had only one test against measurement (Sakano et al., arXiv:1205.3005)."}, "notes": ["The bands, and so the gap, were made self-consistent with spin–orbit coupling, with no atom moved.", "The crystal has an inversion, which with time reversal keeps every level twofold, so no band's spins are split.", "The remaining notes are on the crystal's structure and ground state.", "The gap of a halide in r²SCAN+rVV10 is typically 25 to 35% too narrow, by our tests."], "structure": {"cell": {"a": 7.082, "c": 6.402}, "sites": [["Na", "2c", "1/3", "2/3", 0], ["Sn", "1a", 0, 0, 0], ["Br", "6k", 0.3017, 0, 0.2405]], "relaxed_in": "r²SCAN+rVV10", "starting_structure": "a calculated one, made by putting other elements into a structure from the Materials Project or the Crystallography Open Database and relaxing it with the learned potential PET-OMat"}, "values": {"r²SCAN_gap_without_the_coupling_eV": 2.27, "r²SCAN_gap_with_the_coupling_eV": 2.18, "valence_top_at": "Γ", "conduction_bottom_at": "Γ", "valence_spin_splitting_meV": 0, "valence_spin_splitting_coefficient_α_eV_Å": 0, "conduction_spin_splitting_meV": 0, "conduction_spin_splitting_coefficient_α_eV_Å": 0}, "ground_state": {"method": "r²SCAN+rVV10", "program": "dft", "energy_above_hull_meV_per_atom": 8, "magnetic_order": "none"}, "notes_on_the_results": {"notes": ["Without the coupling, neither edge is a threefold level that lies clear of the other bands, so no split-off energy is given.", "The remaining notes are on the crystal's structure and ground state.", "The crystal lies 8 meV per atom above another structure of this formula, one built by analogy with a form of K₂SnBr₆, in space group P2_1/c."]}, "run_times": {"this_property": ["r²SCAN single point, 2 runs (9 atoms): 11 s (4×4×4 k-mesh) and 15 s (150 k-points) on 4 vCPUs (Intel Xeon).", "r²SCAN single point with band energies, 2 runs (9 atoms, 4×4×4 k-mesh): 11 s (bands at 4 k-points) and 19 s (bands at 48 k-points) on 4 vCPUs (Intel Xeon).", "r²SCAN+SOC single point with band energies (9 atoms, 4×4×4 k-mesh, with a search for the band edges over many further k-points): 9 s on 16 vCPUs (Intel Xeon).", "Together these used 6.1 vCPU-minutes."]}}